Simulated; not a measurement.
{"formula": "CoFeP4O12", "space_group": "C2/c", "property": "band gap and magnetic moments under pressure", "method": {"name": "r²SCAN+U (U = 2.3 eV on Co and 2.5 eV on Fe), from cells of slightly less and more volume with the shape and atoms relaxed, at 0 K", "program": "dft", "known_error": "In our tests of r²SCAN on nine mostly stiff crystals without moments, the gap's dE/d ln V was on average 1.0 eV from the measured one and its dE/dP 7 meV per GPa, though a soft crystal's error per GPa can be many times that, and those tests say nothing of a magnet's slopes."}, "notes": ["The remaining notes are on the crystal's structure and ground state.", "In our tests on oxides, the gap in r²SCAN with a U missed measured ones by 0.5 eV on average, and was about as often too wide as too narrow.", "r²SCAN+U can choose the wrong magnetic order, or give one to a crystal that really has none."], "caution": "Some of these results are doubtful; see the notes after them.", "structure": {"cell": {"a": 11.861, "b": 8.359, "c": 9.96, "beta": 118.56}, "sites": [["Co", "4c", 0.25, 0.25, 0], ["Fe", "4e", 0, 0.5524, 0.25], ["P", "8f", 0.01, 0.2348, 0.4773], ["P", "8f", 0.195, 0.0065, 0.6968], ["O", "8f", 0.0344, 0.3757, 0.4069], ["O", "8f", 0.0482, 0.2561, 0.918], ["O", "8f", 0.0756, 0.1093, 0.1538], ["O", "8f", 0.142, 0.1399, 0.5658], ["O", "8f", 0.2044, 0.4168, 0.824], ["O", "8f", 0.2322, 0.0761, 0.8479]], "relaxed_in": "r²SCAN+U (U = 2.3 eV on Co and 2.5 eV on Fe)", "starting_structure": "a guess, made by putting other elements into another crystal's structure, and relaxing or resizing it with learned potentials"}, "values": {"gap_slope_with_pressure_meV_per_GPa": -3.7, "gap_slope_with_log_volume_eV": 0.23, "least_direct_gap_slope_with_log_volume_eV": 0.24, "log_moment_slope_with_log_volume": 0.0, "hydrostatic_bulk_modulus_GPa": 63.7}, "ground_state": {"method": "r²SCAN+U", "program": "dft", "energy_above_hull_meV_per_atom": 0, "band_gap_eV": 2.57, "magnetic_order": "antiferromagnetic"}, "notes_on_the_results": {"notes": ["With 2% less and more volume (steps of 0.02 in ln V), and the shape and atoms relaxed, in the same magnetic order, the pressure changes by +1.31 and −1.24 GPa, which is a bulk modulus of 63.7 GPa. Each 1% of volume changes a by 0.55%, b by 0.16% and c by 0.36%, and the angles too.", "The r²SCAN+U gap changes by −2 meV when squeezed and by +7 meV when stretched, so dE/d ln V is 0.23 eV and dE/dP is −3.7 meV per GPa. The two sides differ, so that slope is rough.", "The gap stays direct, so the least direct gap has nearly the same slope.", "The integral of the spin density's size, which is 0.39 μB per atom, changes by −0.01% when squeezed and by +0.01% when stretched, so d ln m/d ln V is 0.00.", "A slope of under 1 eV in the volume is within the method's error, so even its sign is unsure."]}, "run_times": {"this_property": ["r²SCAN+U relaxation in a fixed cell, 7 runs (72 atoms, 60 k-points, spin-polarised): from 2.3 min (4 steps) to 5.2 min (7 steps) on 16 vCPUs (AMD EPYC), summing to 26 min.", "r²SCAN+U single point with band energies, 3 runs (72 atoms, 60 k-points, spin-polarised): from 76 s (bands at 24 k-points) to 86 s (bands at 23 k-points) on 16 vCPUs (AMD EPYC), summing to 4.0 min.", "Together these used 7.9 vCPU-hours."]}}